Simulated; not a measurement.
{"formula": "CrPt12Sn3", "space_group": "P4/mmm", "property": "Bader charges", "method": {"name": "r²SCAN, with Bader's analysis of the density", "program": "our DFT code", "known_error": "In our tests on over 100 crystals, our DFT code's and VASP's mean charges of an element differed by 0.01 e in the median, and by about 0.3 e at most, in perchlorates, where our DFT code's match a calculation with all the electrons."}, "notes": ["Sites are numbered by element in the order of the structure's list, and are given only where an element's atoms differ by 0.05 e or more.", "A Bader charge is not an oxidation state: in a salt it's usually smaller, and in an alloy it also counts how the atoms share the space.", "Our own script averages the atoms' charges, and gives any maximum of the density on a bond between two like atoms of a non-metal or metalloid to those atoms.", "Electrons between the atoms, as in an electride, count as an atom's unless the density has a maximum there.", "The values leave out spin–orbit coupling.", "The remaining notes are on the crystal's structure and ground state.", "r²SCAN puts the magnetic metals Cr, Fe and Co too low in energy beside many of their compounds, so one that has been made can seem unstable, most of all where that element is among its competing phases.", "r²SCAN can give a metal moments that are too large, or that the real one lacks, and can choose the wrong order."], "caution": "The crystal's structure or ground state is in some doubt; see the notes after the results.", "values": {"mean_charges_e": {"Cr": 1.18, "Pt": -0.41, "Sn": 1.24}, "charges_of_unlike_sites_e": {"Pt1": -0.34, "Pt2": -0.43, "Pt3": -0.44, "Pt4": -0.42, "Pt5": -0.4}, "mean_basin_volumes_Å3": {"Cr": 9.7, "Pt": 17.1, "Sn": 13.4}}, "structure": {"cell": {"a": 3.993, "c": 16.002}, "sites": [["Cr", "1a", 0, 0, 0], ["Pt", "1c", 0.5, 0.5, 0], ["Pt", "1d", 0.5, 0.5, 0.5], ["Pt", "2h", 0.5, 0.5, 0.2472], ["Pt", "4i", 0, 0.5, 0.1189], ["Pt", "4i", 0, 0.5, 0.373], ["Sn", "1b", 0, 0, 0.5], ["Sn", "2g", 0, 0, 0.2438]], "relaxed_in": "r²SCAN", "starting_structure": "a calculated one from the Alexandria database"}, "ground_state": {"method": "r²SCAN", "program": "our DFT code", "energy_above_hull_meV_per_atom": 16, "magnetic_order": "ferromagnetic", "kind_of_order_is_decided_in_this_method": false}, "notes_on_the_results": {"notes": ["The remaining notes are on the crystal's structure and ground state.", "The magnetic order is undecided, since the lowest states are too close to rank with confidence."]}, "run_times": {"this_property": ["Our DFT code, r²SCAN single point with Bader charges (16 atoms, 1,152 k-points, spin-polarised): 5.1 min on 16 vCPUs (Intel Xeon)."]}}